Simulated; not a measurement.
{"subject": "Segregation of Au in place of Si, at charge 0, to the Σ19 (331)[1-10] symmetric tilt boundary of Si (diamond)", "series": ["Guests in place of Si at the Σ19 (331)[1-10] symmetric tilt boundary of Si (diamond), in which the guest or its charge changes", "Au in place of Si, at charge 0, at the grain boundaries of Si (diamond), in which the boundary changes"], "method": "Plane-wave PAW r²SCAN, at a cutoff of 420 eV, with no spin–orbit coupling, zero-point energy or entropy. The periodic cell has 156 sites and one guest for every 0.97 nm² of the boundary, 10.2 Å from its images. Its size is fixed, and its second boundary is 16.3 Å away. The learned potential PET-MAD proposed forms at the boundary from 36 starts. r²SCAN relaxed 8 of those forms, mostly the likeliest to be lowest, and then 9 distortions of its lowest. The perfect crystal, in a cell of 216 sites, was searched likewise. Throughout, the perfect crystal included, the guest replaces one Si atom. It may prefer another sort of site, which isn't compared here. A guest beside a vacancy wasn't tried, and a large one may lie lower there. Relaxations ran to 0.015 eV/Å, looser than the program's default, on 5 k-points with a Gaussian smearing of 0.01 eV. Each energy is a single point, with a search for lower electronic states, extrapolated to no smearing. The other cells' meshes are about as dense. The other methods are such single points on r²SCAN's lowest structures, scaled to their own volume of Si: HSE06 (330 eV, lengths × 0.999), DD-PBE0 (330 eV, lengths × 1.0024) and PBEsol (330 eV, lengths × 0.9978). DD-PBE0 is the dielectric-dependent hybrid, with 8.5% of exact exchange, from r²SCAN's ε∞ of the crystal. The hybrids' search is the program's lighter one, without its test of stability. Levels are one-electron energies, averaged over the k-points and counted from the perfect crystal's valence edge in the same method. Up to four near the gap are listed, if they lie in it or have a fifth of their weight near the guest. Neighbours are an element's atoms up to 1.25 times as far as its nearest. A Bader charge is left out where the program warned that the basins are ill-defined. A segregation energy is a form's energy less that of the guest's lowest form in the perfect crystal, so a negative one means that the boundary binds it. Whether the guest would dissolve or precipitate isn't tested.", "known_errors": "In our tests on 11 cases in semiconductors, twice the area moved the lowest segregation energy by 0.02 eV on average (5% of the mean size, and at most 0.15 eV). Harder searches on other potentials found a form over 0.05 eV lower, in the bulk or at the boundary, in none of 20 random cases.", "lab_check": "Too few measurements could be compared to pass or fail our segregation energies in semiconductors. The mean error of r²SCAN was 0.62 eV for 3 enthalpies in polycrystalline Si (52% of their size, with all of ours too weakly bound). The median of three of our higher-energy boundaries stood for a polycrystal.", "clean_boundary": {"method": "r²SCAN", "crystal": "diamond", "sigma": 19, "disorientation_deg": 26.53, "energy_J_m2": 0.342, "excess_volume_A": 0.04, "work_of_separation_J_m2": 3.09, "roomiest_hole_radius_A": 2.69, "roomiest_hole_radius_in_the_bulk_A": 2.36, "repeat_in_coincidence_cells": 1, "found_by": "A search of 798 trials on interatomic potentials, ranked by the learned PET-MAD, varied the grains' slide, the boundary's number of atoms and its repeat, at the crystal's composition. r²SCAN relaxed the lowest candidates, and this is the lowest of those that ended soundly, or the simplest that ties with it."}, "gap_of_the_perfect_crystal_eV": {"r²SCAN": 0.77, "HSE06": 1.13, "DD-PBE0": 0.99, "PBEsol": 0.47}, "doubts": ["Some of these results are doubtful; see the notes after them."], "in_the_perfect_crystal": [{"form": "in place of Si", "r²SCAN": {"site_without_the_guest": {"neighbours": "4 Si at a mean 2.36 Å", "Voronoi_volume_A3": 20.2}, "guest_to_neighbours_A": {"Si": [2.42, 2.42, 2.42, 2.42]}, "guest_Voronoi_volume_A3": 21.4, "largest_move_of_the_host_A": 0.06, "guest_Bader_charge_e": -1.17, "guest_Hirshfeld_moment_muB": 0.55, "cell_moment_muB": 3.0, "levels": [{"eV": 0.14, "filling": 1.0, "share_on_the_guest": 0.12, "share_within_3.2_A": 0.34}, {"eV": 0.5, "filling": 0.0, "share_on_the_guest": 0.17, "share_within_3.2_A": 0.48}, {"eV": 0.56, "filling": 0.0, "share_on_the_guest": 0.16, "share_within_3.2_A": 0.47}, {"eV": 0.59, "filling": 0.0, "share_on_the_guest": 0.16, "share_within_3.2_A": 0.47}]}, "HSE06": {"guest_Hirshfeld_moment_muB": 0.59, "levels": [{"eV": 0.15, "filling": 1.0, "share_on_the_guest": 0.11, "share_within_3.2_A": 0.33}, {"eV": 0.8, "filling": 0.0, "share_on_the_guest": 0.17, "share_within_3.2_A": 0.49}, {"eV": 0.86, "filling": 0.0, "share_on_the_guest": 0.17, "share_within_3.2_A": 0.49}, {"eV": 0.89, "filling": 0.0, "share_on_the_guest": 0.17, "share_within_3.2_A": 0.49}]}, "DD-PBE0": {"guest_Hirshfeld_moment_muB": 0.56}, "PBEsol": {"guest_Hirshfeld_moment_muB": 0.49}}], "at_the_boundary": [{"form": "in place of Si, on the plane (the roomiest site)", "such_places_per_nm2": 3.1, "r²SCAN": {"site_without_the_guest": {"neighbours": "4 Si at a mean 2.38 Å", "Voronoi_volume_A3": 21.9}, "guest_to_neighbours_A": {"Si": [2.43, 2.44, 2.45, 2.45]}, "guest_Voronoi_volume_A3": 23.4, "largest_move_of_the_host_A": 0.17, "guest_Bader_charge_e": -1.03, "guest_Hirshfeld_moment_muB": 0.04, "cell_moment_muB": 0.2, "levels": [{"eV": 0.06, "filling": 0.6, "share_on_the_guest": 0.16, "share_within_3.2_A": 0.44}, {"eV": 0.13, "filling": 0.4, "share_on_the_guest": 0.18, "share_within_3.2_A": 0.49}, {"eV": 0.53, "filling": 0.0, "share_on_the_guest": 0.2, "share_within_3.2_A": 0.49}, {"eV": 0.57, "filling": 0.0, "share_on_the_guest": 0.2, "share_within_3.2_A": 0.5}], "segregation_energy_eV": -0.64}, "HSE06": {"guest_Hirshfeld_moment_muB": 0.04, "levels": [{"eV": 0.2, "filling": 0.6, "share_on_the_guest": 0.17, "share_within_3.2_A": 0.5}, {"eV": 0.33, "filling": 0.4, "share_on_the_guest": 0.18, "share_within_3.2_A": 0.51}, {"eV": 0.85, "filling": 0.0, "share_on_the_guest": 0.2, "share_within_3.2_A": 0.5}, {"eV": 0.88, "filling": 0.0, "share_on_the_guest": 0.2, "share_within_3.2_A": 0.5}]}, "DD-PBE0": {"guest_Hirshfeld_moment_muB": 0.04}, "PBEsol": {"guest_Hirshfeld_moment_muB": 0.04}}, {"form": "in place of Si, 2.2 Å from the plane", "such_places_per_nm2": 6.19, "r²SCAN": {"site_without_the_guest": {"neighbours": "4 Si at a mean 2.38 Å", "Voronoi_volume_A3": 20.8}, "guest_to_neighbours_A": {"Si": [2.42, 2.43, 2.45, 2.45]}, "guest_Voronoi_volume_A3": 21.7, "largest_move_of_the_host_A": 0.21, "guest_Bader_charge_e": -1.06, "guest_Hirshfeld_moment_muB": 0.04, "cell_moment_muB": 0.2, "levels": [{"eV": 0.13, "filling": 0.6, "share_on_the_guest": 0.17, "share_within_3.2_A": 0.47}, {"eV": 0.19, "filling": 0.4, "share_on_the_guest": 0.17, "share_within_3.2_A": 0.49}, {"eV": 0.49, "filling": 0.0, "share_on_the_guest": 0.17, "share_within_3.2_A": 0.48}, {"eV": 0.53, "filling": 0.0, "share_on_the_guest": 0.17, "share_within_3.2_A": 0.48}], "segregation_energy_eV": -0.44}}, {"form": "in place of Si, 3.9 Å from the plane", "such_places_per_nm2": 6.19, "r²SCAN": {"site_without_the_guest": {"neighbours": "4 Si at a mean 2.37 Å", "Voronoi_volume_A3": 20.3}, "guest_to_neighbours_A": {"Si": [2.41, 2.42, 2.44, 2.44]}, "guest_Voronoi_volume_A3": 21.3, "largest_move_of_the_host_A": 0.21, "guest_Hirshfeld_moment_muB": 0.04, "cell_moment_muB": 0.2, "levels": [{"eV": 0.23, "filling": 0.6, "share_on_the_guest": 0.16, "share_within_3.2_A": 0.45}, {"eV": 0.28, "filling": 0.4, "share_on_the_guest": 0.16, "share_within_3.2_A": 0.46}, {"eV": 0.59, "filling": 0.0, "share_on_the_guest": 0.17, "share_within_3.2_A": 0.47}, {"eV": 0.62, "filling": 0.0, "share_on_the_guest": 0.17, "share_within_3.2_A": 0.47}], "segregation_energy_eV": -0.38}}, {"form": "in place of Si, 1.2 Å from the plane", "such_places_per_nm2": 6.19, "r²SCAN": {"site_without_the_guest": {"neighbours": "4 Si at a mean 2.35 Å", "Voronoi_volume_A3": 20.9}, "guest_to_neighbours_A": {"Si": [2.38, 2.42, 2.45, 2.45]}, "guest_Voronoi_volume_A3": 22.9, "largest_move_of_the_host_A": 0.21, "guest_Bader_charge_e": -1.13, "guest_Hirshfeld_moment_muB": 0.04, "cell_moment_muB": 0.2, "levels": [{"eV": 0.18, "filling": 0.6, "share_on_the_guest": 0.17, "share_within_3.2_A": 0.47}, {"eV": 0.24, "filling": 0.4, "share_on_the_guest": 0.17, "share_within_3.2_A": 0.48}, {"eV": 0.57, "filling": 0.0, "share_on_the_guest": 0.18, "share_within_3.2_A": 0.46}, {"eV": 0.61, "filling": 0.0, "share_on_the_guest": 0.18, "share_within_3.2_A": 0.46}], "segregation_energy_eV": -0.31}}, {"form": "in place of Si, on the plane", "such_places_per_nm2": 3.1, "r²SCAN": {"site_without_the_guest": {"neighbours": "4 Si at a mean 2.33 Å", "Voronoi_volume_A3": 19.4}, "guest_to_neighbours_A": {"Si": [2.4, 2.41, 2.41, 2.41]}, "guest_Voronoi_volume_A3": 21.2, "largest_move_of_the_host_A": 0.23, "guest_Bader_charge_e": -1.24, "guest_Hirshfeld_moment_muB": 0.04, "cell_moment_muB": 0.2, "levels": [{"eV": -0.07, "filling": 1.0, "share_on_the_guest": 0.14, "share_within_3.2_A": 0.43}, {"eV": -0.04, "filling": 1.0, "share_on_the_guest": 0.14, "share_within_3.2_A": 0.43}, {"eV": 0.25, "filling": 0.6, "share_on_the_guest": 0.16, "share_within_3.2_A": 0.47}, {"eV": 0.31, "filling": 0.4, "share_on_the_guest": 0.16, "share_within_3.2_A": 0.48}], "segregation_energy_eV": -0.27}}, {"form": "in place of Si, 3.8 Å from the plane", "such_places_per_nm2": 6.19, "r²SCAN": {"site_without_the_guest": {"neighbours": "4 Si at a mean 2.33 Å", "Voronoi_volume_A3": 19.6}, "guest_to_neighbours_A": {"Si": [2.36, 2.38, 2.38, 2.41]}, "guest_Voronoi_volume_A3": 20.5, "largest_move_of_the_host_A": 0.21, "guest_Bader_charge_e": -1.34, "guest_Hirshfeld_moment_muB": 0.11, "cell_moment_muB": 0.6, "levels": [{"eV": 0.07, "filling": 1.0, "share_on_the_guest": 0.15, "share_within_3.2_A": 0.45}, {"eV": 0.31, "filling": 0.8, "share_on_the_guest": 0.15, "share_within_3.2_A": 0.45}, {"eV": 0.45, "filling": 0.2, "share_on_the_guest": 0.16, "share_within_3.2_A": 0.47}, {"eV": 0.7, "filling": 0.0, "share_on_the_guest": 0.17, "share_within_3.2_A": 0.46}], "segregation_energy_eV": -0.12}}, {"form": "in place of Si, 1.6 Å from the plane (the tightest site)", "such_places_per_nm2": 6.19, "r²SCAN": {"site_without_the_guest": {"neighbours": "4 Si at a mean 2.33 Å", "Voronoi_volume_A3": 19.1}, "guest_to_neighbours_A": {"Si": [2.36, 2.39, 2.43, 2.44]}, "guest_Voronoi_volume_A3": 20.1, "largest_move_of_the_host_A": 0.18, "guest_Bader_charge_e": -1.25, "guest_Hirshfeld_moment_muB": 0.04, "cell_moment_muB": 0.2, "levels": [{"eV": 0.09, "filling": 1.0, "share_on_the_guest": 0.14, "share_within_3.2_A": 0.46}, {"eV": 0.12, "filling": 1.0, "share_on_the_guest": 0.14, "share_within_3.2_A": 0.46}, {"eV": 0.36, "filling": 0.6, "share_on_the_guest": 0.15, "share_within_3.2_A": 0.5}, {"eV": 0.42, "filling": 0.4, "share_on_the_guest": 0.15, "share_within_3.2_A": 0.5}], "segregation_energy_eV": 0.0}}], "lowest_form": {"segregation_energy_eV": {"r²SCAN": -0.64, "HSE06": -0.68, "DD-PBE0": -0.69, "PBEsol": -0.67}, "agreement": "The methods agree on the sign. In r²SCAN, HSE06, DD-PBE0 and PBEsol the boundary binds the guest. They span 0.05 eV, or 7% of the largest."}, "structure": {"about": "The lowest form at the boundary, relaxed in r²SCAN, in Å, from the guest outwards. The boundary is normal to z.", "cell": [[5.774, 8.39, 0.0], [-5.774, 8.39, 0.0], [0.0, 0.0, 32.549]], "atoms": "Au 0.00 0.00 0.00; Si 0.00 0.72 2.33; Si 0.00 0.72 -2.33; Si 1.99 -1.43 0.00; Si -1.99 -1.44 0.00; Si -1.90 2.11 2.61; Si -1.90 2.11 -2.61; Si 1.91 2.11 -2.62; Si 1.91 2.11 2.62; Si -3.89 -0.10 0.00; Si 3.89 -0.10 0.00; Si 1.93 -3.07 -1.66; Si 1.93 -3.07 1.66; Si -1.93 -3.07 1.66; Si -1.93 -3.08 -1.66; Si 0.00 -0.88 4.04; Si 0.00 -0.88 -4.04; Si 0.00 -4.35 1.19; Si 0.00 -4.35 -1.19; Si -3.86 0.86 2.22; Si -3.86 0.86 -2.22; Si 3.86 0.86 -2.22; Si 3.86 0.86 2.22; Si 1.93 4.00 -1.20; Si 1.93 4.00 1.20; Si -1.93 4.00 -1.20; Si -1.93 4.00 1.20; Si -1.93 -2.19 3.78; Si -1.93 -2.19 -3.78; Si 1.93 -2.19 3.78; Si 1.93 -2.19 -3.78; Si 0.00 5.27 1.66; Si 0.00 5.27 -1.66; Si -3.85 -0.84 3.92; Si -3.85 -0.84 -3.92; Si 3.86 -0.84 3.92; Si 3.86 -0.84 -3.92; Si -1.92 3.03 -4.83; Si -1.92 3.03 4.83; Si 1.92 3.03 -4.83; Si 1.92 3.04 4.83; Si 0.00 0.01 6.20; Si 0.00 0.01 -6.20; Si 0.00 -6.22 -2.61; Si 0.00 -6.22 2.61; Si 0.00 4.36 -5.20; Si 0.00 4.36 5.20; Si -1.93 -4.03 5.20; Si -1.93 -4.03 -5.20; Si 1.94 -4.03 5.20; Si 1.94 -4.03 -5.20; Si -1.92 1.33 6.46; Si -1.92 1.33 -6.46; Si 1.93 1.33 6.46; Si 1.93 1.33 -6.46; Si 0.00 6.89 0.00; Si 0.00 -5.33 4.83; Si 0.00 -5.33 -4.83; Si -3.85 0.02 6.12; Si -3.85 0.02 -6.12; Si 3.85 0.02 6.12; Si 3.85 0.02 -6.12; Si 0.00 6.20 -3.76; Si 0.00 6.20 3.76; Si 0.00 -1.81 7.69; Si 0.00 -1.81 -7.69; Si -1.93 -3.13 7.37; Si -1.93 -3.13 -7.37; Si 1.93 -3.13 7.37; Si 1.93 -3.13 -7.37; Si -3.85 -1.80 7.65; Si -3.85 -1.80 -7.65; Si 3.85 -1.80 7.65; Si 3.85 -1.80 -7.65; Si 0.00 5.26 -7.36; Si 0.00 5.26 7.36; Si -1.93 2.20 8.66; Si -1.93 2.20 -8.66; Si 1.93 2.20 8.66; Si 1.93 2.20 -8.66; Si 0.00 -7.05 6.45; Si 0.00 -7.05 -6.45; Si 0.00 3.53 8.94; Si 0.00 3.53 -8.94; Si 0.00 -0.93 9.87; Si 0.00 -0.93 -9.87; Si -1.92 -4.85 8.94; Si -1.92 -4.85 -8.94; Si 1.93 -4.85 8.94; Si 1.93 -4.85 -8.94; Si -1.92 0.39 10.18; Si -1.92 0.39 -10.18; Si 1.93 0.39 10.18; Si 1.93 0.39 -10.19; Si -3.85 -0.92 9.84; Si -3.85 -0.92 -9.84; Si 3.85 -0.92 9.84; Si 3.85 -0.92 -9.84; Si 0.00 -6.18 8.65; Si 0.00 -6.18 -8.65; Si 0.00 -2.64 11.49; Si 0.00 -2.64 -11.49; Si -1.92 -3.95 11.10; Si -1.92 -3.95 -11.10; Si 1.93 -3.95 11.10; Si 1.93 -3.95 -11.10; Si 0.00 4.43 11.10; Si 0.00 4.43 -11.10; Si -3.85 -2.64 11.47; Si -3.85 -2.64 -11.47; Si 3.85 -2.64 11.47; Si 3.85 -2.64 -11.47; Si -1.92 1.26 12.38; Si -1.92 1.26 -12.38; Si 1.93 1.26 12.38; Si 1.93 1.26 -12.38; Si 0.00 2.59 -12.53; Si 0.00 2.59 12.53; Si 0.00 -8.00 10.18; Si 0.00 -8.00 -10.18; Si -3.85 2.59 12.53; Si -3.85 2.59 -12.53; Si 3.85 2.59 12.53; Si 3.85 2.59 -12.53; Si 0.00 -1.73 13.69; Si 0.00 -1.73 -13.69; Si -1.92 -0.43 14.08; Si -1.92 -0.43 -14.08; Si 1.93 -0.43 14.08; Si 1.93 -0.43 -14.08; Si 0.00 -7.13 12.38; Si 0.00 -7.13 -12.38; Si -3.85 -1.73 13.68; Si -3.85 -1.73 -13.68; Si 3.85 -1.73 13.68; Si 3.85 -1.73 -13.68; Si 0.00 3.53 14.62; Si 0.00 3.53 -14.62; Si 0.00 -3.59 15.09; Si 0.00 -3.59 -15.09; Si -1.92 -4.86 14.62; Si -1.92 -4.86 -14.62; Si 1.93 -4.86 -14.62; Si 1.93 -4.86 14.62; Si -1.92 4.80 15.09; Si -1.92 4.80 -15.09; Si 1.93 4.80 15.09; Si 1.93 4.80 -15.09; Si 0.00 7.96 14.08; Si 0.00 7.96 -14.08; Si 0.00 1.90 16.27; Si -1.92 0.57 16.27; Si 1.93 0.57 16.27; Si -3.85 1.90 16.27; Si 3.85 1.90 16.27; Si 0.00 -7.82 16.27"}, "notes_on_the_results": {"doubts": ["In DD-PBE0, at the boundary, the program questioned a state or an energy (uneven_filling)."]}, "run_times": ["relaxations with the learned potential PET-MAD, which propose the guest's sites, 2 runs (156 to 216 atoms): 60 to 67 s each on 16 vCPUs (AMD EPYC, Intel Xeon).", "r²SCAN relaxation, 20 runs (156 to 216 atoms): 128 to 3,154 s each on 8 vCPUs (AMD EPYC, Intel Xeon).", "r²SCAN relaxation (216 atoms): 522 s on 16 vCPUs (AMD EPYC).", "r²SCAN relaxation, 2 runs (216 atoms): 97 to 120 s each on one H200.", "r²SCAN relaxation (216 atoms): 89 s on one H100.", "r²SCAN single point, with a search for lower electronic states, in the DFT code, 2 runs (216 atoms): 161 to 621 s each on 16 vCPUs (AMD EPYC).", "r²SCAN band edges of the perfect crystal (2 atoms): 3 s on 16 vCPUs (AMD EPYC).", "HSE06 stresses of the perfect crystal, for its lattice, in the DFT code (2 atoms): 7 s on 16 vCPUs (AMD EPYC).", "HSE06 single point, with a search for lower electronic states, in the DFT code (216 atoms): 29 s on one H100.", "HSE06 single point, with a search for lower electronic states, in the DFT code, 3 runs (156 to 216 atoms): 19 to 25 s each on one H200.", "HSE06 band edges of the perfect crystal (2 atoms): 6 s on 16 vCPUs (AMD EPYC).", "r²SCAN electronic permittivity of the perfect crystal (2 atoms): 3 s on 16 vCPUs (AMD EPYC).", "DD-PBE0 stresses of the perfect crystal, for its lattice, in the DFT code (2 atoms): 12 s on 16 vCPUs (AMD EPYC).", "DD-PBE0 single point, with a search for lower electronic states, in the DFT code, 3 runs (156 to 216 atoms): 18 to 27 s each on one H200.", "DD-PBE0 band edges of the perfect crystal (2 atoms): 7 s on 16 vCPUs (AMD EPYC).", "PBEsol stresses of the perfect crystal, for its lattice, in the DFT code (2 atoms): 3 s on 16 vCPUs (AMD EPYC).", "PBEsol single point, with a search for lower electronic states, in the DFT code, 4 runs (156 to 216 atoms): 260 to 965 s each on 8 vCPUs (AMD EPYC).", "PBEsol band edges of the perfect crystal (2 atoms): 5 s on 16 vCPUs (AMD EPYC).", "r²SCAN single point, with a search for lower electronic states, in the DFT code, 8 runs (156 atoms): 346 to 885 s each on 8 vCPUs (AMD EPYC).", "DD-PBE0 single point, with a search for lower electronic states, in the DFT code (156 atoms): 26 s on one H100."]}